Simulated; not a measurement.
{"formula": "Am2(CN2)Cl2", "space_group": "C2/m", "property": "orbital make-up of the electronic states", "method": {"name": "r²SCAN, with Löwdin's projections of the states", "program": "our DFT code", "known_error": "In our tests on 61 crystals, our DFT code and VASP agreed within 0.05 eV on a centre and 1 point on a share nine times in ten, but another choice of orbitals often changes a share by 10 to 60% of itself, and typically moves a centre by 0.1 eV, or by 0.3 for an early metal's d and 0.7 for a metal's p."}, "notes": ["Our DFT code projects the states on free atoms' orbitals, made orthogonal by Löwdin's method, and our own script averages over energy, so counts and shares are approximate.", "A shell's centre is the mean energy of the middle 80% of its filled states, over all its element's atoms, and its marks are the means around their 10% and 90% points. Its count includes its share of the bonds, so a formally empty shell has one too.", "What a shell has below the lowest energy that is counted, as in the 2s bands of N, O and F, is left out, so its count can be short.", "Energies are from the valence-band top, and states are counted down to −12 eV. A shell may have gaps between its marks, so its centre is a mean and needn't be a level. Weight in a distant band can pull a mark far out, and the centre too.", "In reality the 5f states of Am are much changed by spin–orbit coupling and by correlation, which are left out, so their figures are only a rough guide.", "The shares of the highest filled and the lowest empty state are means over any states that are degenerate with them. Those within 0.3 eV can differ, since a flatter band nearby can outweigh that state.", "The rest of the states lies in shells that aren't named, such as most elements' outer s, or in no orbital, as between the atoms. Most metals' empty p shells aren't projected on, so their neighbours' counts and shares take in part of that weight.", "The d shell of Am is wide enough to take in part of the neighbours' states, so its weight in the filled states can be too high.", "The remaining notes are on the crystal's structure and ground state.", "Nearly all the compounds of Am from which the hull is built are copies of like elements' compounds, so a missing competing phase is likelier than usual.", "A partly filled 5f shell has several states in r²SCAN, and a calculation can end in one that is up to 0.1 eV per atom above the lowest, with another gap and another ranking of the magnetic orders. In our tests against measurement, r²SCAN bound trivalent americium too weakly, by about 0.8 eV for each Am atom, and tetravalent by 0.4. So it can make americium divalent where it really isn't.", "The ground state's moments on americium are the spins alone, without the orbital moments that spin–orbit coupling brings. In trivalent americium, the usual kind, the orbital moment cancels the spin, so americium may really have no moment.", "r²SCAN puts the filled 5f levels of americium too high and the empty ones too low, so the real gap may be much wider than r²SCAN's, as it was by 1.5 to 2 eV in our tests of three dioxides.", "The ground state's two gaps alone don't show whether spin–orbit coupling has inverted the bands.", "With spin–orbit coupling a gap in r²SCAN is usually too narrow, unless the bands are inverted, so it needn't be nearer the real one than the gap without.", "r²SCAN can choose the wrong magnetic order, or give one to a crystal that really has none."], "caution": "The crystal's structure or ground state is in some doubt; see the notes after the results.", "values": {"filled_shells": {"Am 6d": {"electrons_per_atom": 1.0, "centre_eV": -6.19, "lower_mark_eV": -8.5, "upper_mark_eV": -2.3}, "Am 5f": {"electrons_per_atom": 6.9, "centre_eV": -0.46, "lower_mark_eV": -0.6, "upper_mark_eV": -0.3}, "C 2p": {"electrons_per_atom": 1.9, "centre_eV": -7.87, "lower_mark_eV": -8.2, "upper_mark_eV": -6.4}, "N 2p": {"electrons_per_atom": 3.8, "centre_eV": -6.17, "lower_mark_eV": -8.7, "upper_mark_eV": -3.9}, "Cl 3p": {"electrons_per_atom": 5.3, "centre_eV": -5.92, "lower_mark_eV": -6.7, "upper_mark_eV": -5.4}}, "shares_within_0.3_eV_of_the_valence_band_top_percent": {"Am 5f": 93, "N 2p": 2, "Am 6d": 2, "Cl 3p": 1, "the rest": 1}, "shares_within_0.3_eV_of_the_conduction_band_bottom_percent": {"Am 6d": 68, "C 2p": 8, "Am 5f": 5, "N 2p": 4, "Cl 3p": 3, "the rest": 12}, "shares_of_the_highest_filled_state_percent": {"Am 5f": 88, "N 2p": 6, "Cl 3p": 4, "Am 6d": 1, "the rest": 1}, "shares_of_the_lowest_empty_state_percent": {"Am 6d": 61, "C 2p": 13, "Am 5f": 7, "N 2p": 4, "the rest": 15}, "other_spins_edge_below_the_valence_band_top_eV": 3.8, "other_spins_edge_above_the_conduction_band_bottom_eV": 0.42, "top_and_bottom_have_opposite_spins": false}, "structure": {"cell": {"a": 9.704, "b": 4.153, "c": 7.167, "beta": 98.71}, "sites": [["Am", "4i", 0.3203, 0, 0.2312], ["C", "2a", 0, 0, 0], ["N", "4i", 0.1153, 0, 0.9479], ["Cl", "4i", 0.3725, 0, 0.6512]], "relaxed_in": "r²SCAN", "starting_structure": "a guess, made by putting other elements into another crystal's structure, with its cell estimated from like compounds, by learned potentials and a fit to DFT's volumes"}, "ground_state": {"method": "r²SCAN", "program": "our DFT code", "energy_above_hull_meV_per_atom": 0, "magnetic_order": "ferromagnetic", "kind_of_order_is_decided_in_this_method": false}, "notes_on_the_results": {"notes": ["The remaining notes are on the crystal's structure and ground state.", "The magnetic order is undecided, since the lowest states are too close to rank with confidence.", "The gap depends on the order: in r²SCAN and on the same k-points, another state, with opposed spins and no net moment, has a gap that is 0.16 eV wider."]}, "run_times": {"this_property": ["Our DFT code, r²SCAN single point with density of states (7 atoms, 256 k-points, 1,800-point k-mesh for the density of states, spin-polarised): 54 s on 16 vCPUs (Intel Xeon)."]}}